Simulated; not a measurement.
{"formula": "Sr3Ga3N5", "space_group": "P-1", "property": "infrared spectrum", "method": {"name": "r²SCAN, from the harmonic vibrations at Γ and the Born charges", "program": "dft", "known_error": "In our tests of r²SCAN on 200 measured infrared and Raman lines of 41 crystals, half of the frequencies were within 1.6% and nine in ten within 7%, soft ones worst, but no intensity was compared with a measurement."}, "notes": ["By symmetry, the optical modes are 33Ag, seen in Raman spectra alone; and 30Au, seen in infrared spectra alone.", "Only a few kinds of bond are examined in naming a mode's motion, so it may also stretch others.", "The lines are at their harmonic, transverse frequencies. Stability away from Γ wasn't calculated. Intensities are areas, averaged over directions and for a mole of the formula as it's written. A relative one has the largest as 100, and is null where symmetry forbids the line. Only the main shares of the kinetic energy are given.", "The remaining notes are on the crystal's structure and ground state.", "The gap in r²SCAN is typically 20 to 30% too narrow, by our tests."], "values": {"infrared_active_lines": 30, "strongest_line_cm-1": 432, "its_intensity_km_per_mol": 2215, "total_intensity_km_per_mol": 10724, "highest_polar_longitudinal_frequency_cm-1": 717, "lines": [{"frequency_cm-1": 71, "symmetry": "Au", "relative_intensity": 3, "raman_active": false, "kinetic_energy": "Sr 80%"}, {"frequency_cm-1": 75, "symmetry": "Ag", "relative_intensity": null, "raman_active": true, "kinetic_energy": "Sr 96%"}, {"frequency_cm-1": 91, "symmetry": "Au", "relative_intensity": 4, "raman_active": false, "kinetic_energy": "Sr 71%, Ga 18%"}, {"frequency_cm-1": 97, "symmetry": "Ag", "relative_intensity": null, "raman_active": true, "kinetic_energy": "Sr 72%, Ga 21%"}, {"frequency_cm-1": 102, "symmetry": "Ag", "relative_intensity": null, "raman_active": true, "kinetic_energy": "Sr 93%"}, {"frequency_cm-1": 107, "symmetry": "Au", "relative_intensity": 1, "raman_active": false, "kinetic_energy": "Sr 75%, Ga 18%"}, {"frequency_cm-1": 113, "symmetry": "Ag", "relative_intensity": null, "raman_active": true, "kinetic_energy": "Sr 67%, Ga 27%"}, {"frequency_cm-1": 119, "symmetry": "Au", "relative_intensity": 1, "raman_active": false, "kinetic_energy": "Sr 71%, Ga 24%"}, {"frequency_cm-1": 122, "symmetry": "Ag", "relative_intensity": null, "raman_active": true, "kinetic_energy": "Sr 60%, Ga 32%"}, {"frequency_cm-1": 125, "symmetry": "Au", "relative_intensity": 3, "raman_active": false, "kinetic_energy": "Sr 82%"}, {"frequency_cm-1": 126, "symmetry": "Ag", "relative_intensity": null, "raman_active": true, "kinetic_energy": "Sr 64%, Ga 32%"}, {"frequency_cm-1": 129, "symmetry": "Au", "relative_intensity": 3, "raman_active": false, "kinetic_energy": "Sr 69%, Ga 25%"}, {"frequency_cm-1": 141, "symmetry": "Ag", "relative_intensity": null, "raman_active": true, "kinetic_energy": "Sr 84%"}, {"frequency_cm-1": 152, "symmetry": "Au", "relative_intensity": 2, "raman_active": false, "kinetic_energy": "Sr 72%, Ga 24%"}, {"frequency_cm-1": 155, "symmetry": "Ag", "relative_intensity": null, "raman_active": true, "kinetic_energy": "Sr 63%, Ga 32%"}, {"frequency_cm-1": 159, "symmetry": "Ag", "relative_intensity": null, "raman_active": true, "kinetic_energy": "Sr 48%, Ga 39%"}, {"frequency_cm-1": 159, "symmetry": "Au", "relative_intensity": 9, "raman_active": false, "kinetic_energy": "Sr 44%, Ga 43%"}, {"frequency_cm-1": 165, "symmetry": "Ag", "relative_intensity": null, "raman_active": true, "kinetic_energy": "Ga 49%, Sr 31%, N 20%"}, {"frequency_cm-1": 169, "symmetry": "Au", "relative_intensity": 8, "raman_active": false, "kinetic_energy": "Sr 58%, Ga 32%"}, {"frequency_cm-1": 173, "symmetry": "Ag", "relative_intensity": null, "raman_active": true, "kinetic_energy": "Ga 61%, Sr 33%"}, {"frequency_cm-1": 182, "symmetry": "Ag", "relative_intensity": null, "raman_active": true, "kinetic_energy": "Sr 59%, Ga 30%"}, {"frequency_cm-1": 196, "symmetry": "Au", "relative_intensity": 2, "raman_active": false, "kinetic_energy": "Ga 68%, Sr 23%"}, {"frequency_cm-1": 196, "symmetry": "Ag", "relative_intensity": null, "raman_active": true, "kinetic_energy": "Ga 71%, Sr 24%"}, {"frequency_cm-1": 203, "symmetry": "Ag", "relative_intensity": null, "raman_active": true, "kinetic_energy": "Ga 59%, Sr 28%"}, {"frequency_cm-1": 206, "symmetry": "Ag", "relative_intensity": null, "raman_active": true, "kinetic_energy": "Ga 52%, Sr 28%, N 20%"}, {"frequency_cm-1": 208, "symmetry": "Au", "relative_intensity": 10, "raman_active": false, "kinetic_energy": "Ga 59%, Sr 28%"}, {"frequency_cm-1": 220, "symmetry": "Au", "relative_intensity": 0, "raman_active": false, "kinetic_energy": "Ga 76%"}, {"frequency_cm-1": 222, "symmetry": "Ag", "relative_intensity": null, "raman_active": true, "kinetic_energy": "Ga 74%, Sr 22%"}, {"frequency_cm-1": 225, "symmetry": "Au", "relative_intensity": 8, "raman_active": false, "kinetic_energy": "Ga 54%, Sr 31%"}, {"frequency_cm-1": 245, "symmetry": "Au", "relative_intensity": 4, "raman_active": false, "kinetic_energy": "Ga 79%"}, {"frequency_cm-1": 263, "symmetry": "Au", "relative_intensity": 7, "raman_active": false, "kinetic_energy": "N 63%, Ga 25%"}, {"frequency_cm-1": 265, "symmetry": "Ag", "relative_intensity": null, "raman_active": true, "kinetic_energy": "Ga 51%, N 47%"}, {"frequency_cm-1": 275, "symmetry": "Au", "relative_intensity": 0, "raman_active": false, "kinetic_energy": "Ga 81%"}, {"frequency_cm-1": 289, "symmetry": "Ag", "relative_intensity": null, "raman_active": true, "kinetic_energy": "N 75%, Ga 18%"}, {"frequency_cm-1": 294, "symmetry": "Ag", "relative_intensity": null, "raman_active": true, "kinetic_energy": "N 56%, Ga 41%"}, {"frequency_cm-1": 301, "symmetry": "Au", "relative_intensity": 0, "raman_active": false, "kinetic_energy": "N 89%"}, {"frequency_cm-1": 312, "symmetry": "Ag", "relative_intensity": null, "raman_active": true, "kinetic_energy": "Ga 70%, N 27%"}, {"frequency_cm-1": 316, "symmetry": "Au", "relative_intensity": 52, "raman_active": false, "kinetic_energy": "N 86%"}, {"frequency_cm-1": 322, "symmetry": "Ag", "relative_intensity": null, "raman_active": true, "kinetic_energy": "N 68%, Ga 27%"}, {"frequency_cm-1": 350, "symmetry": "Au", "relative_intensity": 34, "raman_active": false, "kinetic_energy": "N 82%, Ga 15%"}, {"frequency_cm-1": 355, "symmetry": "Ag", "relative_intensity": null, "raman_active": true, "kinetic_energy": "N 79%, Ga 20%"}, {"frequency_cm-1": 364, "symmetry": "Ag", "relative_intensity": null, "raman_active": true, "kinetic_energy": "N 86%"}, {"frequency_cm-1": 406, "symmetry": "Au", "relative_intensity": 40, "raman_active": false, "kinetic_energy": "N 88%", "motion": "stretches Ga–N"}, {"frequency_cm-1": 432, "symmetry": "Au", "relative_intensity": 100, "raman_active": false, "kinetic_energy": "N 77%, Ga 22%", "motion": "stretches Ga–N"}, {"frequency_cm-1": 439, "symmetry": "Ag", "relative_intensity": null, "raman_active": true, "kinetic_energy": "N 86%", "motion": "stretches Ga–N"}, {"frequency_cm-1": 451, "symmetry": "Au", "relative_intensity": 10, "raman_active": false, "kinetic_energy": "N 93%", "motion": "stretches Ga–N"}, {"frequency_cm-1": 457, "symmetry": "Ag", "relative_intensity": null, "raman_active": true, "kinetic_energy": "N 87%", "motion": "stretches Ga–N"}, {"frequency_cm-1": 470, "symmetry": "Au", "relative_intensity": 14, "raman_active": false, "kinetic_energy": "N 96%", "motion": "stretches Ga–N"}, {"frequency_cm-1": 471, "symmetry": "Ag", "relative_intensity": null, "raman_active": true, "kinetic_energy": "N 94%", "motion": "stretches Ga–N"}, {"frequency_cm-1": 505, "symmetry": "Au", "relative_intensity": 69, "raman_active": false, "kinetic_energy": "N 88%", "motion": "stretches Ga–N"}, {"frequency_cm-1": 508, "symmetry": "Ag", "relative_intensity": null, "raman_active": true, "kinetic_energy": "N 98%", "motion": "stretches Ga–N"}, {"frequency_cm-1": 513, "symmetry": "Au", "relative_intensity": 20, "raman_active": false, "kinetic_energy": "N 89%", "motion": "stretches Ga–N"}, {"frequency_cm-1": 535, "symmetry": "Ag", "relative_intensity": null, "raman_active": true, "kinetic_energy": "N 92%", "motion": "stretches Ga–N"}, {"frequency_cm-1": 542, "symmetry": "Au", "relative_intensity": 21, "raman_active": false, "kinetic_energy": "N 92%", "motion": "stretches Ga–N"}, {"frequency_cm-1": 551, "symmetry": "Au", "relative_intensity": 20, "raman_active": false, "kinetic_energy": "N 91%", "motion": "stretches Ga–N"}, {"frequency_cm-1": 577, "symmetry": "Ag", "relative_intensity": null, "raman_active": true, "kinetic_energy": "N 94%", "motion": "stretches Ga–N"}, {"frequency_cm-1": 583, "symmetry": "Au", "relative_intensity": 19, "raman_active": false, "kinetic_energy": "N 94%", "motion": "stretches Ga–N"}, {"frequency_cm-1": 600, "symmetry": "Ag", "relative_intensity": null, "raman_active": true, "kinetic_energy": "N 93%", "motion": "stretches Ga–N"}, {"frequency_cm-1": 626, "symmetry": "Ag", "relative_intensity": null, "raman_active": true, "kinetic_energy": "N 96%", "motion": "stretches Ga–N"}, {"frequency_cm-1": 671, "symmetry": "Ag", "relative_intensity": null, "raman_active": true, "kinetic_energy": "N 97%", "motion": "stretches Ga–N"}, {"frequency_cm-1": 687, "symmetry": "Au", "relative_intensity": 14, "raman_active": false, "kinetic_energy": "N 95%", "motion": "stretches Ga–N"}, {"frequency_cm-1": 693, "symmetry": "Au", "relative_intensity": 6, "raman_active": false, "kinetic_energy": "N 97%", "motion": "stretches Ga–N"}, {"frequency_cm-1": 715, "symmetry": "Ag", "relative_intensity": null, "raman_active": true, "kinetic_energy": "N 96%", "motion": "stretches Ga–N"}]}, "structure": {"cell": {"a": 5.932, "b": 7.212, "c": 8.684, "alpha": 108.36, "beta": 103.6, "gamma": 95.27}, "sites": [["Sr", "2i", 0.1564, 0.1548, 0.2025], ["Sr", "2i", 0.1682, 0.3623, 0.8733], ["Sr", "2i", 0.3184, 0.911, 0.6087], ["Ga", "2i", 0.2088, 0.455, 0.5686], ["Ga", "2i", 0.3776, 0.6212, 0.2845], ["Ga", "2i", 0.4088, 0.8159, 0.973], ["N", "2i", 0.1139, 0.5525, 0.3816], ["N", "2i", 0.2459, 0.723, 0.11], ["N", "2i", 0.2658, 0.0267, 0.9061], ["N", "2i", 0.3389, 0.2131, 0.5272], ["N", "2i", 0.4553, 0.6095, 0.7771]], "relaxed_in": "r²SCAN", "starting_structure": "a measured one from the Crystallography Open Database"}, "ground_state": {"method": "r²SCAN", "program": "dft", "energy_above_hull_meV_per_atom": 0, "magnetic_order": "none"}, "notes_on_the_results": {"notes": ["The Born charges, as means over directions and each element's atoms, are 2.43 for Sr, 2.45 for Ga and −2.93 for N. A line's dipole needn't follow from the mean Born charges, since their principal values run from 1.93 to 2.90 for Sr, from 1.60 to 3.16 for Ga and from −4.10 to −1.99 for N."]}, "run_times": {"this_property": ["r²SCAN DFPT Γ-point phonons, permittivity and Born charges with their ground state (22 atoms, 48 k-points, further k-points of its own for the field's response): 3.4 min on 16 vCPUs (AMD EPYC)."]}}